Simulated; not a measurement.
{"formula": "Mg2Zn6Ga", "space_group": "P-3m1", "property": "Bader charges", "method": {"name": "r²SCAN, with Bader's analysis of the density", "program": "our DFT code", "known_error": "In our tests on over 100 crystals, our DFT code's and VASP's mean charges of an element differed by 0.01 e in the median, and by about 0.3 e at most, in perchlorates, where our DFT code's match a calculation with all the electrons."}, "notes": ["A Bader charge is not an oxidation state: in a salt it's usually smaller, and in an alloy it also counts how the atoms share the space.", "Our own script averages the atoms' charges, and gives any maximum of the density on a bond between two like atoms of a non-metal or metalloid to those atoms.", "Electrons between the atoms, as in an electride, count as an atom's unless the density has a maximum there."], "structure": {"cell": {"a": 5.22, "c": 6.231}, "sites": [["Mg", "2d", "1/3", "2/3", 0.1039], ["Zn", "6i", 0.1719, 0.8281, 0.6675], ["Ga", "1a", 0, 0, 0]], "relaxed_in": "r²SCAN", "starting_structure": "a calculated one from the Alexandria database"}, "values": {"mean_charges_e": {"Mg": 1.56, "Zn": -0.35, "Ga": -0.98}, "mean_basin_volumes_Å3": {"Mg": 7.0, "Zn": 18.3, "Ga": 23.5}}, "ground_state": {"method": "r²SCAN", "program": "our DFT code", "energy_above_hull_meV_per_atom": 55, "magnetic_order": "none"}, "run_times": {"this_property": ["Our DFT code, r²SCAN single point with Bader charges (9 atoms, 800 k-points): 26 s on 4 vCPUs (AMD EPYC)."]}}